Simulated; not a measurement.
{"formula": "C6H6Cl2CuN4", "space_group": "P2_1", "property": "relaxed structure and formation energy", "method": {"name": "r²SCAN+rVV10", "program": "dft", "known_error": "On molecular and organic crystals with hydrogen in our tests, none with a Hubbard U, it put 14 formation energies 0.1 eV per atom below their measured enthalpies, and made volumes 5% too small, on average. Its competing phases and elements may have used any of our builds. Put on one zero, their energies agreed within 0.13 meV per atom in nine of ten, but about one magnetic run in fifty ended in another state."}, "notes": ["The hull is built from a list of measured and predicted phases of these elements, in the same method. Most of those were relaxed by a learned potential and then loosely by DFT, which in a few left the potential's cell as it was.", "In our tests the cohesive energies of 22 transition metals missed by 0.4 eV per atom on average, and a compound carries its elements' errors in proportion.", "The formation energy leaves out zero-point energy, which matters with so much hydrogen, and in our tests those of compounds rich in N–H bonds lay 0.06 to 0.19 eV per atom below their measured enthalpies.", "An organic compound can lie far above the hull and still keep, since its bonds change only over high barriers.", "The groups are judged by their atoms' distances, and leave out bonds to metals.", "A label such as C1 counts that element's sites, in the structure's order.", "The formation energy is relative to fcc Cu, graphite, N₂ molecules, H₂ molecules and Cl₂ molecules.", "Our list of phases has no other structure of this formula, so none was compared.", "r²SCAN binds monovalent Cu in halides too weakly against divalent Cu and the metal, by 0.3 to 0.5 eV for each Cu atom in our tests against measurement. So it makes the real CuCl, CuBr and CuI unstable, and halides with less Cu too stable.", "Its gap is called direct or indirect in the zone of the magnetic cell, which is twice as large as the crystal's primitive cell and folds its bands.", "Without a U, the gap in r²SCAN+rVV10 of a compound with moments on an open d shell can be several times too narrow.", "r²SCAN+rVV10 can choose the wrong magnetic order, or give one to a crystal that really has none."], "values": {"formation_energy_eV_per_atom": -0.194, "energy_above_hull_meV_per_atom": 180, "cohesive_energy_eV_per_atom": 4.73, "band_gap_eV": 1.47, "gap_is_direct": true, "least_direct_gap_eV": 1.47, "density_g_per_cm3": 2.13, "volume_Å3_per_atom": 11.01, "magnetic_order": "antiferromagnetic", "kind_of_order_is_decided_in_this_method": true, "net_moment_μB_per_formula_unit": 0.0, "covalent_groups_of_non_metals_per_formula_unit": {"C6H6N4": 1}, "dimensions_of_bonding": 1, "is_polar": true, "nearest_neighbours_Å": {"N–H": 1.02, "C–H": 1.08, "C–N": 1.33, "Cu–N": 2.0, "Cu–Cl": 2.26, "H–Cl": 2.27}, "neighbours": {"Cu": "2 N at 2.00 Å (81° apart) and 3 Cl (1 at 2.26, 1 at 2.28 and 1 at 2.79 Å) [CuN₂Cl₃ square pyramid]", "C1, C2, C3 and C5": "1 H at 1.08 Å, 1 N at 1.36 to 1.37 Å and 1 C at 1.37 Å (N–C–C 106 to 109°)", "C4 and C6": "2 N at 1.33 to 1.34 Å and 1 C at 1.43 Å", "N1 and N4": "2 C at 1.33 to 1.36 Å (107° apart) and 1 Cu at 2.00 Å", "N2 and N3": "1 H at 1.02 Å and 2 C at 1.34 to 1.37 Å (C–N–C 108°)", "H1, H2, H3 and H6": "1 C at 1.08 Å", "H4 and H5": "1 N at 1.02 Å, facing 1 Cl at 2.27 to 2.30 Å (N–H···Cl 145 to 151°)", "Cl1": "1 Cu at 2.26 Å", "Cl2": "1 H at 2.27 Å (bonded to another atom) and 2 Cu at 2.28 and 2.79 Å (Cu–Cl–Cu 95°)"}, "shortest_distances_of_other_pairs_Å": {"Cu–C": 2.81, "Cu–Cu": 3.74}, "lowest_mixture_of_other_formulas": [{"formula": "NH4Cl", "space_group": "P-43m", "share_of_atoms": 0.474, "formation_energy_eV_per_atom": -0.706, "structure_is_from": "the Materials Project"}, {"formula": "C", "share_of_atoms": 0.316}, {"formula": "N2", "space_group": "P4_2/mnm", "share_of_atoms": 0.132, "formation_energy_eV_per_atom": -0.047, "structure_is_from": "the Materials Project"}, {"formula": "Cu3Cl4", "space_group": "I-42m", "share_of_atoms": 0.046, "formation_energy_eV_per_atom": -0.725, "structure_is_from": "OQMD"}, {"formula": "Cu", "share_of_atoms": 0.033}], "energy_above_that_mixture_meV_per_atom": 180}, "measured": ["The calculation began from the structure of COD 2015041 (doi:10.1107/S0108270105022511).", "Measured: volume 11.55 Å³/atom (298 K, diffraction)."], "structure": {"cell": {"a": 3.744, "b": 14.715, "c": 7.607, "beta": 93.14}, "sites": [["Cu", "2a", 0.1393, 0.0017, 0.3571], ["C", "2a", -0.0119, 0.1515, 0.6415], ["C", "2a", 0.0667, 0.157, 0.8194], ["C", "2a", 0.2817, 0.3129, 0.3225], ["C", "2a", 0.2809, 0.0297, 0.7197], ["C", "2a", 0.3993, 0.3369, 0.4903], ["C", "2a", 0.4469, 0.9448, 0.6842], ["N", "2a", 0.1236, 0.0721, 0.5809], ["N", "2a", 0.2478, 0.079, 0.8662], ["N", "2a", 0.3824, 0.382, 0.2144], ["N", "2a", 0.4337, 0.9191, 0.5157], ["H", "2a", 0.0048, 0.2082, 0.914], ["H", "2a", 0.1593, 0.6978, 0.4448], ["H", "2a", 0.1368, 0.2541, 0.2726], ["H", "2a", 0.323, 0.3869, 0.0817], ["H", "2a", 0.3524, 0.0638, 0.9896], ["H", "2a", 0.3697, 0.3025, 0.6134], ["Cl", "2a", 0.1283, 0.8992, 0.1354], ["Cl", "2a", 0.2829, 0.5964, 0.7706]], "relaxed_in": "r²SCAN+rVV10", "before_relaxation": {"source": "a measured one from the Crystallography Open Database", "space_group": "P2_1", "cell": {"a": 3.867, "b": 14.894, "c": 7.636, "beta": 93.74}, "sites": [["Cu", "2a", 0.1363, 0, 0.361], ["C", "2a", 0.001, 0.1485, 0.6457], ["C", "2a", 0.09, 0.1543, 0.819], ["C", "2a", 0.286, 0.3171, 0.3162], ["C", "2a", 0.2866, 0.0318, 0.7234], ["C", "2a", 0.4075, 0.337, 0.4822], ["C", "2a", 0.4502, 0.9455, 0.6883], ["N", "2a", 0.1302, 0.0711, 0.5843], ["N", "2a", 0.2668, 0.0792, 0.8665], ["N", "2a", 0.3819, 0.3862, 0.2112], ["N", "2a", 0.4299, 0.919, 0.5204], ["H", "2a", 0.0394, 0.2016, 0.8924], ["H", "2a", 0.1276, 0.6906, 0.4205], ["H", "2a", 0.162, 0.2661, 0.2804], ["H", "2a", 0.3396, 0.39, 0.0995], ["H", "2a", 0.3498, 0.0653, 0.9701], ["H", "2a", 0.3846, 0.3014, 0.5808], ["Cl", "2a", 0.1259, 0.8984, 0.1405], ["Cl", "2a", 0.2743, 0.5931, 0.7671]]}}, "notes_on_the_results": {"notes": ["DFT reaches this structure both by itself and after a learned potential has taken the relaxation's first steps. No distortion of lower symmetry was looked for, except any that an order of spins or orbitals brings, so the crystal may be unstable against one.", "Through its 2 N and 3 Cl, Cu shares corners with 2 Cu (Cu–Cl–Cu 95°). That count leaves out C.", "The strongest bonds, judged by their lengths, form chains, and the shortest contact between those is H–Cl at 2.27 Å. Between atoms other than H it is N–Cl at 3.20 Å.", "The relaxed crystal is itself among the listed phases, and the Materials Project or the COD lists a sample in its space group."]}, "run_times": {"relaxation_and_ground_state": ["The learned potential PET-MAD, first guess at the structure, which DFT may not use (38 atoms): 37 s on 4 vCPUs (AMD EPYC).", "r²SCAN+rVV10 single point, 19 runs (spin-polarised): from 11 s (38 atoms, 16 k-points, light settings) to 55 s (76 atoms, 18 k-points, light settings) on 16 vCPUs, summing to 7.8 min.", "r²SCAN+rVV10 single point (38 atoms, 16 k-points, light settings): 18 s on 4 vCPUs (Intel Xeon).", "r²SCAN+rVV10 relaxation, 6 runs (spin-polarised): from 30 s (38 atoms, 24 k-points, 2 steps) to 1.8 min (76 atoms, 48 k-points, 2 steps) on 16 vCPUs (Intel Xeon), summing to 6.1 min.", "r²SCAN+rVV10 single point with band energies, 2 runs (76 atoms, 48 k-points, spin-polarised): 2.2 min (bands at 25 k-points) and 2.7 min (bands at 28 k-points) on 16 vCPUs (Intel Xeon).", "Together these used 5.1 vCPU-hours."]}}